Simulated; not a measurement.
{"formula": "NaLiRuCl6", "space_group": "P-31c", "property": "Bader charges", "method": {"name": "r²SCAN, with Bader's analysis of the density", "program": "our DFT code", "known_error": "In our tests on over 100 crystals, our DFT code's and VASP's mean charges of an element differed by 0.01 e in the median, and by about 0.3 e at most, in perchlorates, where our DFT code's match a calculation with all the electrons."}, "notes": ["A Bader charge is not an oxidation state: in a salt it's usually smaller, and in an alloy it also counts how the atoms share the space.", "Our own script averages the atoms' charges, and gives any maximum of the density on a bond between two like atoms of a non-metal or metalloid to those atoms.", "The remaining notes are on the crystal's structure and ground state.", "r²SCAN can choose the wrong magnetic order, or give one to a crystal that really has none."], "caution": "The crystal's structure or ground state is in some doubt; see the notes after the results.", "structure": {"cell": {"a": 6.315, "c": 11.975}, "sites": [["Na", "2b", 0, 0, 0], ["Li", "2c", "1/3", "2/3", 0.25], ["Ru", "2d", "2/3", "1/3", 0.25], ["Cl", "12i", 0.0233, 0.3717, 0.6373]], "relaxed_in": "r²SCAN", "starting_structure": "a calculated one from the Alexandria database"}, "values": {"mean_charges_e": {"Na": 0.89, "Li": 0.91, "Ru": 1.45, "Cl": -0.54}, "mean_basin_volumes_Å3": {"Na": 9.6, "Li": 3.6, "Ru": 12.5, "Cl": 30.1}}, "ground_state": {"method": "r²SCAN", "program": "our DFT code", "energy_above_hull_meV_per_atom": 15, "magnetic_order": "antiferromagnetic"}, "notes_on_the_results": {"notes": ["The remaining notes are on the crystal's structure and ground state.", "A distortion to a lower symmetry strains the crystal by up to 0.3% and shifts atoms by up to 0.02 Å, which is averaged out in the structure that is given.", "Without a U, the gap in r²SCAN of a compound with moments on an open d shell can be several times too narrow.", "The ground state leaves out spin–orbit coupling, which is strong on Ru, and can change or remove the moments, and with them the order and any gap."]}, "run_times": {"this_property": ["Our DFT code, r²SCAN single point with Bader charges (36 atoms, 54 k-points, spin-polarised): 1.8 min on 16 vCPUs (Intel Xeon)."]}}